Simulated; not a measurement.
{"formula": "SrAgAu2Ga2", "space_group": "P-3m1", "property": "electric field gradients and quadrupole couplings", "method": {"name": "r²SCAN", "program": "dft", "known_error": "These runs use's own PAW data, which differ from the ground state's."}, "notes": ["The gradients are for atoms at rest. Vzz is the tensor's principal value of largest size. A coupling is the size of eQVzz/h, for the isotope's tabulated quadrupole moment Q (Stone, IAEA, INDC(NDS)-0833, 2021).", "Spin–orbit coupling is left out, which can move the gradients at and beside Au. In our tests it moved some heavy elements' by next to nothing, and Bi's in Bi₂Se₃ by over half."], "caution": "Some of these results are doubtful; see the notes after them.", "structure": {"cell": {"a": 4.471, "c": 7.327}, "sites": [["Sr", "1a", 0, 0, 0], ["Ag", "1b", 0, 0, 0.5], ["Au", "2d", "1/3", "2/3", 0.3031], ["Ga", "2d", "1/3", "2/3", 0.6899]], "relaxed_in": "r²SCAN", "starting_structure": "a calculated one from the Alexandria database"}, "values": {"sites": {"Sr": {"Vzz_1e21_V_per_m2": -1.75, "asymmetry": 0.0, "isotope": "87Sr", "quadrupole_coupling_size_MHz": 12.9, "highest_NQR_line_MHz": 2.15}, "Ag": {"Vzz_1e21_V_per_m2": 3.52, "asymmetry": 0.0}, "Au": {"Vzz_1e21_V_per_m2": 9.91, "asymmetry": 0.0, "Vzz_axis": "along c (towards a neighbouring Ga)", "isotope": "197Au", "quadrupole_coupling_size_MHz": 131, "highest_NQR_line_MHz": 65.5}, "Ga": {"Vzz_1e21_V_per_m2": 5.96, "asymmetry": 0.0, "isotope": "69Ga", "quadrupole_coupling_size_MHz": 24.7, "highest_NQR_line_MHz": 12.3}}}, "ground_state": {"method": "r²SCAN", "program": "dft", "energy_above_hull_meV_per_atom": 35, "magnetic_order": "none"}, "notes_on_the_results": {"notes": ["By Löwdin's projections in the DFT code, Au's d orbitals hold 9.60 electrons, and dxy + dx²−y² − (dxz + dyz)/2 − dz² is −0.04, with z along the axis of Vzz. These counts move charge from anions to cations, so they compare only between sites with like neighbours, and to about 0.03 electron. A positive imbalance makes Vzz more positive, but uneven p orbitals, which aren't counted, often outweigh it.", "The gradient at Au is less sure than the known error says. Those of linear gold(I) were 11 to 38% too small, and those of square-planar gold(III) up to 1.9 mm/s off, most of all where the measured one is near zero.", "At Sr, Ag and Ga, a coarser mesh of k-points may change the gradient by up to a quarter, or by 0.04 × 10²¹ V/m² where it is small."]}, "run_times": {"this_property": ["r²SCAN single point with electric field gradients (6 atoms, 3,564 k-points): 2.0 min on 4 vCPUs (Intel Xeon).", "r²SCAN single point with electric field gradients on a coarser k-mesh as a check (6 atoms, 1,764 k-points): 22 s on 4 vCPUs (Intel Xeon).", "r²SCAN single point (6 atoms, 847 k-points): 17 s on 4 vCPUs (AMD EPYC).", "Together these used 11 vCPU-minutes."]}}